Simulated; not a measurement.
{"formula": "CuCo2S4", "space_group": "Fd-3m", "property": "surface energy and work function", "of": {"face": "(1 1 1)", "termination": "half a plane of Co, with Cu at 0.68 Å beneath it as cut"}, "method": {"name": "r²SCAN on a slab", "program": "dft", "known_error": "In our r²SCAN tests, work functions were 0.2 eV too low on average and up to 0.7 (37 faces of 16 crystals), and five elements' mean surface energies within 21% of measurement; compounds' are untested."}, "notes": ["The slab has no spin, so any moment that Co would take up at the face is left out.", "The surface stress is rough: in our test on one face of a metal, it went from 0.8 to 1.9 N/m with the mesh and the thickness.", "The cut leaves half of one plane on each side, and a face that ends in a whole plane can have very different values.", "The cut breaks 7.8 Co–S (2.25 Å) and 5.2 Cu–S (2.24 Å) bonds per nm², for the two new faces together.", "The slab is bare and stoichiometric. A learned potential (PET-OMat) chose its cut and starting positions, from which r²SCAN relaxed it. A reconstruction may have been missed, and no other thickness was tried."], "structure": {"origin_choice": 2, "cell": {"a": 9.428}, "sites": [["Cu", "8a", 0.125, 0.125, 0.125], ["Co", "16d", 0.5, 0.5, 0.5], ["S", "32e", 0.2621, 0.2621, 0.2621]], "relaxed_in": "r²SCAN", "starting_structure": "a measured one from the Crystallography Open Database", "slab": {"atoms": 56, "thickness_A": 10.9, "surface_cell": {"a": 6.67, "b": 11.55, "gamma": 90.0}}}, "values": {"surface_energy_J_per_m2": 1.12, "work_function_eV": 4.95, "tensile_surface_stress_averaged_over_directions_N_per_m": 0.0, "outer_atoms_move_out_from_slab_middle_A": {"Co": -0.27}}, "ground_state": {"method": "r²SCAN", "program": "dft", "energy_above_hull_meV_per_atom": 0, "magnetic_order": "none"}, "notes_on_the_results": {"notes": ["Another cut of this face gives 1.15 J/m², as the mean of its two sides."]}, "run_times": {"this_property": ["The learned potential PET-OMat, first guess at the structure, which DFT may not use (14 atoms): 10 s on 4 vCPUs (AMD EPYC).", "The learned potential PET-OMat, screening and relaxations of candidate slabs, 3 runs (at most 112 atoms): from 2.0 min (1 face) to 6.0 min (8 faces) on 16 vCPUs, summing to 10 min.", "r²SCAN relaxation in a fixed cell, 5 runs (cell with vacuum): from 33 s (28 atoms, 36 k-points, 5 steps) to 2.4 min (84 atoms, 16 k-points, 6 steps) on 16 vCPUs (AMD EPYC), summing to 6.8 min.", "r²SCAN single point, 7 runs: from 29 s (28 atoms, 81 k-points, cell with vacuum) to 2.5 min (84 atoms, 36 k-points, cell with vacuum) on 16 vCPUs (AMD EPYC), summing to 9.8 min.", "r²SCAN single point, 3 runs (14 atoms): from 99 s (972 k-points) to 2.9 min (1,080 k-points) on 4 vCPUs (AMD EPYC), summing to 6.3 min.", "Together these used 7.6 vCPU-hours.", "These runs were for 5 cuts of its faces together."]}}